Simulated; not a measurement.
{"formula": "Hf5ZrC6", "space_group": "C2/m", "property": "relaxed structure and formation energy", "method": {"name": "r²SCAN", "program": "dft", "known_error": "On alloys and other crystals with few anions or none in our tests, it missed measured formation enthalpies by 0.05 eV per atom and volumes by 1.5% on average. Its competing phases and elements may have used any of our builds. Put on one zero, their energies agreed within 0.13 meV per atom in nine of ten, but about one magnetic run in fifty ended in another state."}, "notes": ["A learned potential took the relaxation's first steps, and DFT finished it. No distortion of lower symmetry was looked for, except any that an order of spins or orbitals brings, so the crystal may be unstable against one.", "The values with spin–orbit coupling rest on a further run, with no atom moved. All the others leave it out.", "The hull is built from a list of measured and predicted phases of these elements, in the same method. Most of those were relaxed by a learned potential and then loosely by DFT, which in a few left the potential's cell as it was.", "In our tests the cohesive energies of 22 transition metals missed by 0.4 eV per atom on average, and a compound carries its elements' errors in proportion.", "The states at the Fermi level are averaged over about 0.1 eV.", "A label such as Hf1 counts that element's sites, in the structure's order.", "The formation energy is relative to hcp Hf, ω-Zr (lower in r²SCAN than its usual form) and graphite.", "Our list of phases has no other structure of this formula, so none was compared."], "values": {"formation_energy_eV_per_atom": -1.07, "energy_above_hull_meV_per_atom": 2, "cohesive_energy_eV_per_atom": 8.0, "band_gap_eV": 0.0, "states_at_fermi_level_per_eV_per_atom": 0.12, "unenhanced_sommerfeld_coefficient_mJ_per_K2_per_mol_of_atoms": 0.28, "density_g_per_cm3": 11.61, "volume_Å3_per_atom": 12.59, "magnetic_order": "none", "formation_energy_with_spin_orbit_eV_per_atom": -1.071, "band_gap_with_spin_orbit_eV": 0.0, "states_at_fermi_level_with_spin_orbit_per_eV_per_atom": 0.13, "dimensions_of_bonding": 3, "is_polar": false, "nearest_neighbours_Å": {"Hf–C": 2.31, "Zr–C": 2.34}, "neighbours": {"Hf1": "6 C (2 at 2.31 and 4 at 2.33 Å), 10 Hf at 3.29 Å and 2 Zr at 3.29 Å [HfC₆ octahedron]", "Hf2": "6 C (2 at 2.31 and 4 at 2.33 Å), 10 Hf at 3.29 Å and 2 Zr at 3.29 Å [HfC₆ octahedron]", "Hf3": "6 C (2 at 2.32 and 4 at 2.33 Å), 3 Zr at 3.29 Å and 9 Hf at 3.29 Å [HfC₆ octahedron]", "Zr": "6 C at 2.34 Å and 12 Hf at 3.29 Å [ZrC₆ octahedron]", "C1": "5 Hf (1 at 2.31 and 4 at 2.33 Å) and 1 Zr at 2.34 Å", "C2": "5 Hf (1 at 2.31, 1 at 2.32 and 3 at 2.33 Å) and 1 Zr at 2.34 Å"}, "lowest_mixture_of_other_formulas": [{"formula": "HfC", "space_group": "Fm-3m", "share_of_atoms": 0.833, "formation_energy_eV_per_atom": -1.086, "structure_is_from": "the Materials Project"}, {"formula": "ZrC", "space_group": "Fm-3m", "share_of_atoms": 0.167, "formation_energy_eV_per_atom": -1.003, "structure_is_from": "the Materials Project"}], "energy_above_that_mixture_meV_per_atom": 2}, "structure": {"cell": {"a": 5.698, "b": 9.868, "c": 5.699, "beta": 109.48}, "sites": [["Hf", "2a", 0, 0, 0], ["Hf", "4g", 0, 0.3335, 0], ["Hf", "4h", 0, 0.1668, 0.5], ["Zr", "2d", 0, 0.5, 0.5], ["C", "4i", 0.2485, 0, 0.7513], ["C", "8j", 0.2486, 0.1676, 0.2488]], "relaxed_in": "r²SCAN", "before_relaxation": {"source": "a calculated one from the Alexandria database", "space_group": "C2/m", "cell": {"a": 5.711, "b": 9.886, "c": 5.711, "beta": 109.5}, "sites": [["Hf", "2a", 0, 0, 0], ["Hf", "4g", 0, 0.3335, 0], ["Hf", "4h", 0, 0.1667, 0.5], ["Zr", "2d", 0, 0.5, 0.5], ["C", "4i", 0.2482, 0, 0.7515], ["C", "8j", 0.2483, 0.1678, 0.2485]]}}, "notes_on_the_results": {"notes": ["Through their 6 C, Hf1 and Hf2 each share edges with 10 Hf and 2 Zr, and corners with 4 Hf (Hf–C–Hf 179°) and 2 Zr. Through its 6 C, Hf3 shares edges with 9 Hf and 3 Zr, and corners with 6 Hf (Hf–C–Hf 179°). Through its 6 C, Zr shares edges with 12 Hf, and corners with 6 Hf.", "The relaxed crystal is itself among the listed phases, one from Alexandria.", "No lower state came from starting with parallel spins."]}, "run_times": {"relaxation_and_ground_state": ["The learned potential PET-MAD, first guess at the structure, which DFT may not use (12 atoms): 10 s on 4 vCPUs (Intel Xeon).", "r²SCAN single point, 5 runs (12 atoms): from 9 s (4×4×4 k-mesh, spin-polarised) to 65 s (576 k-points) on 4 vCPUs, summing to 2.2 min.", "r²SCAN relaxation (12 atoms, 294 k-points, 5 steps): 19 s on 16 vCPUs (Intel Xeon).", "r²SCAN single point with band energies (12 atoms, 288 k-points, bands at 454 k-points): 4 s on one H100 GPU.", "r²SCAN single point with density of states (12 atoms, 5×5×5 k-mesh, 10×10×10 k-mesh for the density of states): 71 s on 4 vCPUs (AMD EPYC 7R43).", "r²SCAN+SOC single point with density of states (12 atoms, 5×5×5 k-mesh, 10×10×10 k-mesh for the density of states): 32 s on 16 vCPUs (AMD EPYC).", "Together these used 28 vCPU-minutes and 4 s of an H100."]}}